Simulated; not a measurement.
{"formula": "Ca3Fe2Ni4", "space_group": "C2/m", "property": "relaxed structure and formation energy", "method": {"name": "r²SCAN", "program": "dft", "known_error": "On magnetic metals in our tests, it missed measured formation enthalpies by 0.08 eV per atom and volumes by 2% on average. Its competing phases and elements may have used any of our builds. Put on one zero, their energies agreed within 0.13 meV per atom in nine of ten, but about one magnetic run in fifty ended in another state."}, "notes": ["A learned potential took the relaxation's first steps, and DFT finished it. No distortion of lower symmetry was looked for, except any that an order of spins or orbitals brings, so the crystal may be unstable against one.", "The hull is built from a list of measured and predicted phases of these elements, in the same method. Most of those were relaxed by a learned potential and then loosely by DFT, which in a few left the potential's cell as it was.", "In our tests the cohesive energies of 22 transition metals missed by 0.4 eV per atom on average, and a compound carries its elements' errors in proportion.", "The states at the Fermi level are averaged over about 0.1 eV.", "A label such as Ca1 counts that element's sites, in the structure's order.", "Our list of phases has no other structure of this formula, so none was compared.", "r²SCAN puts the magnetic metals Cr, Fe and Co too low in energy beside many of their compounds, so one that has been made can seem unstable, most of all where that element is among its competing phases. In our tests, the formation energies of CoSb, Co₂P, Zr₂Co, HfCo₂, FeGe, FeSi and Cr₃Si lay about 0.1 to 0.2 eV per atom above measured ones, but those of Pt's alloys with Cr or Fe (CrPt₃, FePt, FePt₃ and Fe₃Pt) lay about as far below.", "r²SCAN can give a metal moments that are too large, or that the real one lacks, and can choose the wrong order."], "values": {"formation_energy_eV_per_atom": -0.016, "energy_above_hull_meV_per_atom": 87, "cohesive_energy_eV_per_atom": 3.82, "band_gap_eV": 0.0, "states_at_fermi_level_per_eV_per_atom": 0.61, "unenhanced_sommerfeld_coefficient_mJ_per_K2_per_mol_of_atoms": 1.45, "density_g_per_cm3": 4.77, "volume_Å3_per_atom": 18.05, "magnetic_order": "antiferromagnetic", "kind_of_order_is_decided_in_this_method": true, "net_moment_μB_per_formula_unit": 0.0, "dimensions_of_bonding": 3, "is_polar": false, "nearest_neighbours_Å": {"Fe–Ni": 2.35, "Ni–Ni": 2.39, "Ca–Ni": 2.88}, "neighbours": {"Ca1": "8 Ni (2 at 2.89, 4 at 3.16 and 2 at 3.26 Å), 6 Fe (2 at 3.41 and 4 at 3.44 Å) and 4 Ca at 3.61 Å", "Ca2": "6 Ni (1 at 2.88, 2 at 2.94 and 3 at 3.02 Å), 4 Fe (1 at 3.08, 1 at 3.21 and 2 at 3.32 Å) and 5 Ca (2 at 3.46, 2 at 3.61 and 1 at 3.69 Å)", "Fe": "5 Ni (2 at 2.35, 1 at 2.36 and 2 at 2.42 Å) and 7 Ca at 3.08 to 3.44 Å [distorted icosahedron]", "Ni1": "2 Ni at 2.39 and 2.56 Å, 2 Fe at 2.42 Å and 6 Ca (2 at 2.94, 3 at 3.02 and 1 at 3.26 Å)", "Ni2": "3 Fe (2 at 2.35 and 1 at 2.36 Å), 3 Ni (2 at 2.44 and 1 at 2.56 Å) and 4 Ca (1 at 2.88, 1 at 2.89 and 2 at 3.16 Å)"}, "lowest_mixture_of_other_formulas": [{"formula": "Ca4Ni3", "space_group": "C2/m", "share_of_atoms": 0.583, "formation_energy_eV_per_atom": -0.106, "structure_is_from": "our own calculations"}, {"formula": "FeNi", "space_group": "P4/mmm", "share_of_atoms": 0.381, "formation_energy_eV_per_atom": -0.105, "structure_is_from": "the Materials Project"}, {"formula": "Fe8Ni", "space_group": "I4/mmm", "share_of_atoms": 0.036, "formation_energy_eV_per_atom": -0.044, "structure_is_from": "Alexandria"}], "energy_above_that_mixture_meV_per_atom": 87}, "structure": {"cell": {"a": 10.326, "b": 4.015, "c": 8.069, "beta": 103.82}, "sites": [["Ca", "2a", 0, 0, 0], ["Ca", "4i", 0.3715, 0, 0.6247], ["Fe", "4i", 0.3261, 0, 0.2176], ["Ni", "4i", 0.0809, 0, 0.6335], ["Ni", "4i", 0.2572, 0, 0.9169]], "relaxed_in": "r²SCAN", "before_relaxation": {"source": "a calculated one from the Alexandria database", "space_group": "C2/m", "cell": {"a": 10.306, "b": 4.046, "c": 8.087, "beta": 103.28}, "sites": [["Ca", "2a", 0, 0, 0], ["Ca", "4i", 0.3732, 0, 0.6249], ["Fe", "4i", 0.3246, 0, 0.2197], ["Ni", "4i", 0.0839, 0, 0.6334], ["Ni", "4i", 0.2556, 0, 0.9172]]}}, "notes_on_the_results": {"notes": ["The formation energy is relative to fcc Ca, ferromagnetic bcc Fe and ferromagnetic fcc Ni."]}, "run_times": {"relaxation_and_ground_state": ["The learned potential PET-OMat, first guess at the structure, which DFT may not use (9 atoms): 12 s on 4 vCPUs (AMD EPYC).", "r²SCAN single point, 2 runs (9 atoms): 17 s (60 k-points, spin-polarised) and 19 s (300 k-points, light settings) on 4 vCPUs (Intel Xeon).", "r²SCAN single point, 18 runs (spin-polarised): from 9 s (9 atoms, 320 k-points, light settings) to 1.7 min (18 atoms, 150 k-points, light settings) on 16 vCPUs (AMD EPYC), summing to 8.1 min.", "r²SCAN relaxation, 3 runs (spin-polarised): from 19 s (9 atoms, 240 k-points, 5 steps) to 65 s (18 atoms, 140 k-points, 7 steps) on 16 vCPUs (AMD EPYC), summing to 2.2 min.", "r²SCAN single point with band energies (18 atoms, 288 k-points, bands at 225 k-points, spin-polarised): 52 s on 16 vCPUs (AMD EPYC).", "Together these used 3.0 vCPU-hours."]}}